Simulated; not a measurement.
{"formula": "C5H9EuN2O8", "space_group": "C222_1", "property": "magnetic ordering temperature, exchange couplings and magnons", "method": {"name": "r²SCAN+U (U = 5.4 eV on Eu) linear response, with a classical Monte Carlo", "program": "The DFT code and UppASD 6.0.2", "known_error": "Our tests had too few crystals with such spins to give its error."}, "notes": ["These values belong to the calculated collinear order, which may well not be the real one, and another order would have others.", "The spins are turned slightly, with all the electrons free to relax, and the energy is mapped on E = −Σ J e·e over pairs of unit vectors, so a positive J favours parallel spins.", "The response is on a k-mesh of 48 points, with 512 empty bands and a smearing of 0.05 eV.", "The Curie–Weiss temperature is much rougher than an ordering temperature, and can have the wrong sign where couplings compete.", "With the same couplings, quantum spins S would have mean-field and Curie–Weiss temperatures (S + 1)/S times as large as these classical ones.", "The model leaves out the spins' dipolar energy, which matters where they order at a few kelvin.", "With a U the couplings and magnons may still be too strong. Classical spins order too low, which can hide that in the temperature.", "The remaining notes are on the crystal's structure and ground state.", "r²SCAN puts Eu's filled 4f levels too high, which narrows the gap of a compound of divalent Eu or closes it, and its volume can be 5% too small. It also binds trivalent Eu too weakly, by about 0.6 eV for each Eu atom beyond its usual error, in our test against measurement.", "Beside the open 4f shell of trivalent Ce, Eu or Yb, the gap in r²SCAN+rVV10 usually opens at the 4f levels, and was 4 to 8 times too narrow in our tests on five oxides.", "r²SCAN+rVV10 can choose the wrong magnetic order, or give one to a crystal that really has none."], "caution": "Some of these results are doubtful; see the notes after them.", "values": {"curie_temperature_K": null}, "structure": {"cell": {"a": 6.692, "b": 18.585, "c": 8.541}, "sites": [["N", "8c", 0.1391, 0.0591, 0.3316], ["H", "4a", 0.2609, 0, 0], ["H", "4b", 0, 0.1502, 0.25], ["H", "4b", 0, 0.8111, 0.25], ["H", "8c", 0.1578, 0.0047, 0.3268], ["H", "8c", 0.2041, 0.214, 0.0471], ["H", "8c", 0.2345, 0.09, 0.3963], ["Eu", "4b", 0, 0.3564, 0.25], ["C", "4a", 0.426, 0, 0], ["C", "4b", 0, 0.0916, 0.25], ["C", "4b", 0, 0.8705, 0.25], ["C", "8c", 0.2347, 0.26, 0.9682], ["O", "8c", 0.0158, 0.4522, 0.0754], ["O", "8c", 0.1613, 0.0979, 0.7806], ["O", "8c", 0.1772, 0.321, 0.0116], ["O", "8c", 0.1749, 0.2521, 0.3422]], "relaxed_in": "r²SCAN+rVV10", "starting_structure": "a measured one from the Crystallography Open Database"}, "ground_state": {"method": "r²SCAN+rVV10", "program": "dft", "energy_above_hull_meV_per_atom": 131, "magnetic_order": "ferromagnetic", "kind_of_order_is_decided_in_this_method": false}, "notes_on_the_results": {"notes": ["None of the figures below is given as a value, since its Eu has the moment of the trivalent ion, whose real orbital moment cancels its spin, so that the real crystal may lack the model's spins on Eu.", "In this calculation it is an insulator. Its spins are Eu 6.00 μB, with what they induce around them.", "The chief couplings in meV, each with the first atom's number of such neighbours: Eu–Eu −0.01 (2 at 6.69 Å), −0.03 (4 at 6.71 Å), −0.04 (2 at 6.84 Å).", "All of one atom's couplings add up to: Eu −0.24 meV. The model fades them out between 7 and 14 Å, and each sum is of the faded ones, though the chief couplings are given whole.", "Cooled in UppASD, the model ends in another collinear order, 0.21 meV per spin below this order. In that state the Eu–Eu pairs at 6.71 Å that are parallel in this order have a mean cosine of −1.00, and the Eu–Eu pairs at 6.84 Å that are parallel in this order have a mean cosine of −1.00.", "In a classical Monte Carlo (UppASD) the cooled state orders at 0.47 K, against 0.73 K in mean field. That state isn't the collinear order that was calculated. Couplings from small turns may not hold so far from the calculated order, so they suggest only that turning some spins would lower it. The Curie–Weiss temperature is −0.94 K.", "In our tests this response put near neighbours' couplings up to about 4 meV too far in favour of the order that it started from. With couplings as weak as these, that can decide whether the order is stable, and raise its temperature and its magnons' energies and speeds.", "The remaining notes are on the crystal's structure and ground state.", "Its Eu has a moment of about 6 μB, which marks it as trivalent, or nearly so. The real trivalent ion has no moment in its ground state, since its orbital moment, which is left out here, cancels its spin. r²SCAN+rVV10 also puts its one empty majority-spin 4f level at or just above the Fermi level, which closes any real gap or makes it far too narrow.", "The magnetic order is undecided, since the lowest states are too close to rank with confidence."]}, "run_times": {"this_property": ["r²SCAN+U single point (50 atoms, 36 k-points, spin-polarised, light settings): 24 s on 16 vCPUs (AMD EPYC).", "r²SCAN+U single point with exchange couplings (50 atoms, 48 k-points, spin-polarised): 14 min on 32 vCPUs (AMD EPYC).", "UppASD, classical Heisenberg Monte Carlo temperature scan with the model's ground state (2 spins and 48 couplings per cell, supercells of some thousands of spins): 32 s on 16 vCPUs (AMD EPYC).", "Together these used 7.9 vCPU-hours."]}}